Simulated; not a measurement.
{"formula": "Ni4GeP", "space_group": "Pnma", "property": "electric field gradients and quadrupole couplings", "method": {"name": "r²SCAN", "program": "our DFT code", "known_error": "In our tests on 74 crystals, 83 quadrupole couplings of various elements lay typically 10% from the measured ones, and within 25% four times in five, though small ones can be far off."}, "notes": ["The gradients are for atoms at rest. Vzz is the tensor's principal value of largest size. A coupling is the size of eQVzz/h, for the isotope's tabulated quadrupole moment Q (Stone, IAEA, INDC(NDS)-0833, 2021). A site's number counts its element's sites in the structure's order.", "The gradient at Ni1, Ni2, Ni3 and Ni4 is less sure than the known error says. In our repeats of gradients over 0.3 × 10²¹ V/m² that passed our other checks, our DFT code's and VASP's sizes differed by over a quarter at 17 of 48 sites of Ni and 12 of 44 of Ir, against 4% of all others."], "caution": "Some of these results are doubtful; see the notes after them.", "structure": {"cell": {"a": 5.936, "b": 3.285, "c": 14.013}, "sites": [["Ni", "4c", 0.0061, 0.25, 0.0646], ["Ni", "4c", 0.0568, 0.25, 0.7929], ["Ni", "4c", 0.1251, 0.25, 0.3477], ["Ni", "4c", 0.1316, 0.25, 0.5492], ["Ge", "4c", 0.2519, 0.25, 0.1898], ["P", "4c", 0.2506, 0.25, 0.9407]], "relaxed_in": "r²SCAN", "starting_structure": "a calculated one from the Alexandria database"}, "values": {"sites": {"Ni1": {"Vzz_1e21_V_per_m2": -2.19, "asymmetry": 0.54, "isotope": "61Ni", "quadrupole_coupling_size_MHz": 8.58, "highest_NQR_line_MHz": 4.5}, "Ni2": {"Vzz_1e21_V_per_m2": -0.9, "asymmetry": 0.91, "isotope": "61Ni", "quadrupole_coupling_size_MHz": 3.54, "highest_NQR_line_MHz": 2.0}, "Ni3": {"Vzz_1e21_V_per_m2": -2.62, "asymmetry": 0.1, "isotope": "61Ni", "quadrupole_coupling_size_MHz": 10.3, "highest_NQR_line_MHz": 5.13}, "Ni4": {"Vzz_1e21_V_per_m2": -1.86, "asymmetry": 0.53, "isotope": "61Ni", "quadrupole_coupling_size_MHz": 7.27, "highest_NQR_line_MHz": 3.8}, "Ge": {"Vzz_1e21_V_per_m2": 7.83, "asymmetry": 0.46, "Vzz_axis": "along b", "isotope": "73Ge", "quadrupole_coupling_size_MHz": 37.1, "highest_NQR_line_MHz": 6.07}, "P": {"Vzz_1e21_V_per_m2": 1.73, "asymmetry": 0.32}}}, "ground_state": {"method": "r²SCAN", "program": "our DFT code", "energy_above_hull_meV_per_atom": 20, "magnetic_order": "none"}, "notes_on_the_results": {"notes": ["By Löwdin's projections, Ge's p orbital along the axis of Vzz holds 1.01 electrons, and the two across it 1.11 each on average. These counts move charge from anions to cations, so they compare only between sites with like neighbours, and to about 0.03 electron. In our tests an imbalance of under 0.2 electron followed the gradient poorly.", "At Ni1, Ni2, Ni3, Ni4 and P, a coarser mesh of k-points may change the gradient by up to a quarter, or by 0.04 × 10²¹ V/m² where it is small.", "Where the asymmetry is near 1, Vzz's sign and axis say little."]}, "run_times": {"this_property": ["Our DFT code, r²SCAN single point with electric field gradients, 2 runs (24 atoms): 59 s (336 k-points) and 1.7 min (672 k-points) on 16 vCPUs (Intel Xeon).", "Our DFT code, r²SCAN single point (24 atoms, 336 k-points): 96 s on 16 vCPUs (Intel Xeon).", "Together these used 69 vCPU-minutes."]}}